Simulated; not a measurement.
{"formula": "RuCuZn4", "space_group": "Cmmm", "property": "Mössbauer parameters", "of": {"nucleus": "99Ru"}, "method": {"name": "r²SCAN", "program": "dft", "known_error": "In our tests its isomer shifts missed 11 measured ones by 0.06 mm/s on average, of a range of 1.9."}, "notes": ["The parameters are for atoms at rest. Velocities are for the γ ray of 89.4 keV. The coupling is eQVzz, for the excited level's tabulated quadrupole moment Q of +231 mb (Stone, IAEA, INDC(NDS)-0833, 2021).", "The isomer shift is against Ru metal, from the density at the nucleus by a straight line that is fitted to the measured shifts of 11 sites. Four of those are complex ions, which we calculated in salts of our own choice. We haven't compared this nucleus's calculated couplings with measured ones."], "values": {"sites": {"Ru": {"isomer_shift_mm_per_s": -0.33, "quadrupole_coupling_mm_per_s": 0.57, "Vzz_1e21_V_per_m2": 7.42, "asymmetry": 0.36, "Vzz_axis": "along c"}}}, "structure": {"cell": {"a": 5.39, "b": 8.547, "c": 4.207}, "sites": [["Ru", "2a", 0, 0, 0], ["Cu", "2b", 0.5, 0, 0], ["Zn", "4e", 0.25, 0.25, 0], ["Zn", "4h", 0.2485, 0, 0.5]], "relaxed_in": "r²SCAN", "starting_structure": "a calculated one from the Alexandria database"}, "ground_state": {"method": "r²SCAN", "program": "dft", "energy_above_hull_meV_per_atom": 106, "magnetic_order": "none"}, "notes_on_the_results": {"notes": ["By Löwdin's projections, Ru's d orbitals hold 8.19 electrons, and dxy + dx²−y² − (dxz + dyz)/2 − dz² is −0.07, with z along the axis of Vzz. These counts move charge from anions to cations, so they compare only between sites with like neighbours, and to about 0.03 electron. A positive imbalance makes Vzz more positive, but uneven p orbitals, which aren't counted, often outweigh it."]}, "run_times": {"this_property": ["r²SCAN single point with electric field gradients (6 atoms, 4,000 k-points): 25 s on 16 vCPUs (Intel Xeon).", "r²SCAN single point with electric field gradients (6 atoms, 1,920 k-points): 62 s on 4 vCPUs (Intel Xeon).", "r²SCAN single point (6 atoms, 864 k-points): 45 s on 4 vCPUs (Intel Xeon).", "Together these used 14 vCPU-minutes."]}}